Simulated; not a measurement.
{"formula": "V5SiB2", "space_group": "I4/mcm", "property": "surface energy and work function", "of": {"face": "(0 0 1)", "termination": "half a plane of Si, with 2 V at 1.21 Å beneath it as cut"}, "method": {"name": "r²SCAN on a slab", "program": "dft", "known_error": "In our r²SCAN tests, work functions were 0.2 eV too low on average and up to 0.7 (37 faces of 16 crystals), and five elements' mean surface energies within 21% of measurement; compounds' are untested."}, "notes": ["The surface stress is rough: in our test on one face of a metal, it went from 0.8 to 1.9 N/m with the mesh and the thickness.", "The cut leaves half of one plane on each side, and a face that ends in a whole plane can have very different values.", "The cut breaks 36.2 V–V (2.75 to 3.10 Å) and 30.2 V–Si (2.45 to 2.67 Å) bonds per nm², for the two new faces together.", "The slab is bare and stoichiometric. A learned potential (PET-OMat) chose its cut and starting positions, from which r²SCAN relaxed it. A reconstruction may have been missed, and no other thickness was tried."], "structure": {"cell": {"a": 5.754, "c": 10.697}, "sites": [["V", "4c", 0, 0, 0], ["V", "16l", 0.1696, 0.6696, 0.1372], ["Si", "4a", 0, 0, 0.25], ["B", "8h", 0.3847, 0.8847, 0]], "relaxed_in": "r²SCAN", "starting_structure": "a measured one from the Crystallography Open Database", "slab": {"atoms": 32, "thickness_A": 10.7, "surface_cell": {"a": 5.75, "b": 5.75, "gamma": 90.0}}}, "values": {"surface_energy_J_per_m2": 3.03, "work_function_eV": 4.69, "tensile_surface_stress_averaged_over_directions_N_per_m": 2.5, "outer_atoms_move_out_from_slab_middle_A": {"Si": -0.07}}, "ground_state": {"method": "r²SCAN", "program": "dft", "energy_above_hull_meV_per_atom": 0, "magnetic_order": "none"}, "notes_on_the_results": {"notes": ["Another cut of this face gives 3.18 J/m², as the mean of its two sides."]}, "run_times": {"this_property": ["The learned potential PET-OMat, first guess at the structure, which DFT may not use (16 atoms): 14 s on 4 vCPUs (Intel Xeon).", "The learned potential PET-OMat, screening and relaxations of candidate slabs, 3 runs (at most 112 atoms): from 79 s (1 face) to 2.6 min (13 faces) on 16 vCPUs (AMD EPYC), summing to 5.4 min.", "r²SCAN relaxation in a fixed cell (32 atoms, 49 k-points, cell with vacuum, 5 steps): 35 s on 16 vCPUs (AMD EPYC).", "r²SCAN relaxation in a fixed cell (32 atoms, 49 k-points, cell with vacuum, 4 steps): 57 s on 4 vCPUs (Intel Xeon 6975P-C).", "r²SCAN single point, 3 runs: from 53 s (32 atoms, 100 k-points, cell with vacuum) to 81 s (16 atoms, 1,300 k-points) on 4 vCPUs, summing to 3.5 min.", "r²SCAN relaxation in a fixed cell, 5 runs (cell with vacuum): from 45 s (48 atoms, 36 k-points, 5 steps) to 6.2 min (96 atoms, 21 k-points, 8 steps) on 16 vCPUs, summing to 14 min.", "r²SCAN single point, 10 runs: from 23 s (16 atoms, 1,296 k-points) to 8.7 min (96 atoms, 50 k-points, cell with vacuum) on 16 vCPUs, summing to 21 min.", "Together these used 11 vCPU-hours.", "These runs were for 7 cuts of its faces together."]}}